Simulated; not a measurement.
{"step": "RhF6* → RhF5* + F*", "covered_by": "H*, 20 in the cell, or 12.6 a nm²", "face": "MnP-type RhSi(011)", "about": "Part of a network of reactions for the thermal atomic layer deposition of RhSi on itself. The slab was cut from the crystal at rev-vdW-DF2's lattice (a = 5.570, b = 3.107, c = 6.393 Å), and is 7.0 Å thick, with its lowest 50% of atoms held and Si outermost. In rev-vdW-DF2 it had the lowest surface energy of 38 endings of 9 low-index faces that aren't polar, each in its smallest cell, at chemical potentials midway between those of the film's equilibria with its two neighbouring solids. In rev-vdW-DF2's tests of this slab with Cl, CO and an adatom, a finer k-mesh than the energies' moved an energy of adsorption by up to 0.02 eV (1.2%), and more held layers by 0.05 eV (3.8%), where the percentages are of those energies' mean size. The film is taken to be this form of the crystal, though it may grow in another, or be amorphous.", "method": "Plane-wave PAW DFT in our DFT code. rev-vdW-DF2 made the structures and vibrations, from starts that learned potentials proposed, and r²SCAN+rVV10, optB88-vdW and RPBE are single points on those structures. optB88-vdW is close kin to rev-vdW-DF2, so their agreement shows little. RPBE has no dispersion, so it binds large fragments too weakly, to the slab and to each other. A star marks what is adsorbed. Energies are electronic, with no zero-point energy unless they say so. PET-MAD ran with D3 dispersion. The slab is Rh48Si48, with its lowest 48 atoms held, in a cell of 1.58 nm² by 25 Å, with a dipole correction. Its k-mesh is 2×2 shifted for structures and 2×2 shifted for energies, which are extrapolated from a Gaussian smearing of 0.2 eV. Each energy had a search for lower electronic states. rev-vdW-DF2's also tested for a magnet, and the other methods have spin only where it found one. In a bond or a structure the slab's atoms are marked (s) and the layer's (l), and z is from the slab's highest atom under the layer alone. Atoms count as bonded within 1.22 times the sum of their covalent radii plus 0.1 Å, and hollows of different stacking aren't told apart. Wavenumbers are with the slab held still, so by the reduced mass the stretch of a bond to one of its atoms is too low, by up to about half where that atom is much the lighter. The layer is held still too, so the stretch of a heavy atom's bond to one of its light atoms can be several times too low. The layer's copies are spectators, and whatever the equation names is added to them. Every structure has that same count, which stay whole on the slab but are arranged anew, and its energy is taken against the layer alone, as its own search arranged it, which needn't be the lowest way. What is added can squeeze the spectators into the rest of a small cell, which can cost more than on a wide face at this coverage. Only a metal atom that is added, bare or in a complex, may bond to spectators, and not if one of its ligands is their like. Any other bond to one counts as another species, and so as another step. Whether such a layer would form, or last at a process's temperature, isn't tested here. Each reactant and product is at its lowest found, in a cell of its own with the whole layer. But RhF6* was sought by landing the free molecule, so a lower form may lie behind a barrier. A path may pass through such a form, and the values still count from the given one.", "the_layer_alone_in_rev-vdW-DF2": {"copies_by_their_bonds": {"H to 1 Rh": 12, "H to 1 Si": 8}}, "search": "The learned potential PET-MAD began 18 scans and 40 guesses with the bonds half made, tried tops in 64 further arrangements of the spectators, and refined the lowest. DFT tried 3 of its lowest paths, and a lower one may exist. Moves between sites, of the spectators too, are taken to be faster than the step.", "known_errors": ["Against 15 barriers of small molecules on Ru, Rh, Ir and NiAl, derived from measurements (three are those of functionals that match molecular beams, one of them RPBE), the mean absolute error was 0.41 eV (46% of the mean size) in rev-vdW-DF2, 0.50 (55%) in r²SCAN+rVV10, 0.35 (39%) in optB88-vdW and 0.16 (18%) in RPBE. On average rev-vdW-DF2 put the 7 from the gas 0.56 eV (77%) too low, the 5 splittings on the surface 0.29 eV (31%) too low and the 3 recombinations 0.28 eV (22%) too high. In rev-vdW-DF2, 29 differences between them of over 0.2 eV (0.87 on average) were 58% off, and 86% had the right sign. So rev-vdW-DF2 missed our pass mark (0.2 eV and 25%, with differences under 50% off and 85% right in sign). RPBE met it. Trends between faces are barely tested. No measured case had a halogen, a precursor or a large ligand, or was on Mo or a silicide.", "In all 26 whole reactions that were checked against tabulated enthalpies (of metal halides, carbonyls and RuO₄), all four methods put the way from the gaseous precursor to the film too far uphill, by a mean 1.6 to 1.9 eV a molecule (47% to 57% of the mean size). Their spread doesn't show this error, and how it's shared among the steps is unknown.", "That check is of clean faces. Among spectators only two values were checked, water's binding among O on Ru and CO's barrier to burning among O on Rh (with 0.44 of a layer, against the measured 0.5), and the mean absolute error was 0.18 eV (20% of the mean size) in rev-vdW-DF2, 0.33 (37%) in r²SCAN+rVV10, 0.18 (21%) in optB88-vdW and 0.27 (30%) in RPBE. These are too few for a pass.", "A lower arrangement may exist. A fragment that is no step's reactant has seldom had such a start.", "Of 161 random states and tops on covered faces, a search twice as long from another seed found one lower by over 0.1 eV for 29 (18%), by 1.12 eV at most, and only a higher one for 25. It found one for 1 of the 2 that had none.", "In 14 random cases with no spin in the narrower cells, VASP's r²SCAN+rVV10 gave the saddles' heights over their two ends within 0.008 eV of this program's on average (1.0% of their mean size), and 0.04 eV at worst."], "outcome": "The top is a saddle that was converged on DFT's forces, with a negative curvature along its mode. DFT relaxations from its two sides gave the structures before and after it. Those could stop at 0.05 eV/Å, so either may be a shelf and no true minimum.", "top_above_the_reactants_eV": {"covered": {"rev-vdW-DF2": 0.16, "r²SCAN+rVV10": 0.2, "optB88-vdW": 0.15, "RPBE": 0.1, "range": "0.10 eV, 66% of their mean size (0.05 eV without RPBE)"}, "clean": {"rev-vdW-DF2": 0.21, "r²SCAN+rVV10": 0.15, "optB88-vdW": 0.18, "RPBE": 0.24}}, "top_above_the_free_molecule_eV": {"covered": {"rev-vdW-DF2": -5.15, "r²SCAN+rVV10": -5.64, "optB88-vdW": -5.26, "RPBE": -4.05, "range": "1.59 eV, 32% of their mean size (0.49 eV without RPBE)", "signs": "agree"}, "clean": {"rev-vdW-DF2": -6.07, "r²SCAN+rVV10": -6.71, "optB88-vdW": -6.41, "RPBE": -5.2}}, "rise_of_the_top_from_the_clean_face_eV": {"rev-vdW-DF2": 0.92, "r²SCAN+rVV10": 1.07, "optB88-vdW": 1.14, "RPBE": 1.15, "range": "0.23 eV, 21% of their mean size (0.22 eV without RPBE)", "signs": "agree"}, "rates": {"about": "By transition-state theory, at kT/h over the highest in free energy of the top and the two sides, with no tunnelling, diffusion or count of equivalent paths. Where two fragments meet, a constant is per site, and is to be multiplied by both coverages. The adsorbate's atoms vibrate harmonically on a rigid slab, with imaginary modes and those under 50 cm⁻¹ raised to that, which understates the entropy of what is loosely bound. They leave out the layer's own vibrations and the entropy of its arrangements. The products apart have no energy here, so no rise to them is counted.", "°C": [200, 300, 400], "forward": {"rev-vdW-DF2_zero_point_change_to_the_top_eV": -0.01, "rev-vdW-DF2_prefactor_over_the_top_at_300_°C_per_s": "3.9e+12", "log10_rate_constant_per_s": {"rev-vdW-DF2": [11.0, 11.3, 11.5], "r²SCAN+rVV10": [10.6, 11.0, 11.2], "optB88-vdW": [11.1, 11.4, 11.6], "RPBE": [11.7, 11.8, 12.0], "range": [1.1, 0.8, 0.8], "range_without_RPBE": [0.5, 0.4, 0.4]}}, "from_the_gas": {"about": "Of an ideal gas that is trapped at every collision, and then either leaves or takes this step, on 15 sites a nm². It assumes a free way to where the path begins, which may be a ready hole in the layer, so the real chance may be orders of magnitude lower.", "collisions_per_site_and_s_at_10_Pa": [5500.0, 5000.0, 4600.0], "log10_chance_per_collision_if_the_way_in_is_free": {"rev-vdW-DF2": [0.0, 0.0, 0.0], "r²SCAN+rVV10": [0.0, 0.0, 0.0], "optB88-vdW": [0.0, 0.0, 0.0], "RPBE": [0.0, 0.0, 0.0], "range": [0.0, 0.0, 0.0], "range_without_RPBE": [0.0, 0.0, 0.0]}}}, "in_rev-vdW-DF2": {"apart": {"RhF6*": "F to 1 Si (×2); F to 1 Rh"}, "along_the_path": {"before": {"eV_against_the_top_on_the_structures_mesh": -0.12, "parting_Rh1–F5_Å": 2.23, "bonded": "F to 1 Si (×2); F to 1 Rh"}, "top": {"eV_against_the_top_on_the_structures_mesh": 0.0, "parting_Rh1–F5_Å": 2.83, "bonded": "F to 1 Si (×2); F to 1 Rh"}, "after": {"eV_against_the_top_on_the_structures_mesh": -0.08, "parting_Rh1–F5_Å": 3.59, "bonded": "F to 1 Si (×2); F to 1 Rh"}}, "at_the_top": {"bonds_to_the_slab_Å": {"F5–Si(s)": [1.63], "F6–Si(s)": [1.67], "F7–Rh(s)": [2.25]}, "own_bonds_Å": {"Rh1–F2": 1.86, "Rh1–F3": 1.88, "Rh1–F4": 1.87, "Rh1–F6": 2.21, "Rh1–F7": 1.99}, "bader_charge_e": -2.17, "bader_charges_e": {"Rh1": 1.66, "F2": -0.5, "F3": -0.52, "F4": -0.49, "F5": -0.85, "F6": -0.83, "F7": -0.63}, "work_function_eV": {"the_layer_alone": 5.13, "with_it": 6.56}, "moment_of_the_cell_μB": 0.41, "wavenumbers_cm-1": "30i 42 70 73 95 114 138 157 179 194 198 213 228 261 297 457 538 591 594 615 618", "to_the_nearest_spectators_Å": ["F7–H(l) 2.31", "F5–H(l) 2.40", "F7–H(l) 2.56"], "structure_Å": "Rh1 0.00 0.00 2.79; F2 -0.26 -1.55 3.80; F3 -0.38 1.15 4.22; F4 1.87 0.09 2.78; F5 -2.49 -0.55 1.56; F6 0.21 1.83 1.57; F7 0.17 -1.18 1.20; Si(s) -2.44 -0.65 -0.06; Si(s) 0.06 2.02 -0.08; Rh(s) -0.14 -0.32 -0.86; H(l) 2.38 -1.14 0.49; H(l) -4.50 -1.48 0.64; H(l) -1.57 -2.91 0.48"}}, "doubts": ["The barrier to getting through the layer from the gas has no estimate here, and may be what limits this step.", "Some of these results are doubtful; see the notes after them."], "notes_on_the_results": {"doubts": ["On PET-MAD 8 of 56 starts of RhF6* broke up, so it may split where it reaches the slab, as most of those starts put it in a ready hole in the layer. Its state is only the lowest that stayed whole.", "On PET-MAD 75 of 112 starts of RhF6* on the clean face broke up, so it may split as it lands. Its state is only the lowest that stayed whole."]}, "run_times": ["a search for a fragment's layers with the learned potential PET-MAD (134 atoms): 4,256 s on 16 vCPUs (AMD EPYC).", "anneals by molecular dynamics, and relaxations with a learned potential, and not DFT (116 atoms): 100 s on one shared H100.", "relaxations with a learned potential, and not DFT (116 atoms): 1 s on one shared H100.", "rev-vdW-DF2 relaxation of a slab in our DFT code, 4 runs (116 atoms): 66 to 145 s each on 16 vCPUs (AMD EPYC).", "rev-vdW-DF2 single point on a slab in our DFT code, with a search for lower electronic states, 4 runs (116 to 123 atoms): 105 to 1,033 s each on 16 vCPUs (AMD EPYC, Intel Xeon).", "a search for a fragment's poses with the learned potential PET-MAD (103 atoms): 1,405 s on 16 vCPUs (AMD EPYC).", "a search for a step's saddles with the learned potential PET-MAD, 2 runs (103 to 123 atoms): 1,353 to 1,514 s each on 16 vCPUs (AMD EPYC, Intel Xeon).", "a search for a fragment's poses among spectators with the learned potential PET-MAD (123 atoms): 474 s on 16 vCPUs (Intel Xeon).", "rev-vdW-DF2 search for a saddle and its ends in our DFT code, with the learned potential PET-MAD choosing the steps (123 atoms): 2,438 s on 16 vCPUs (AMD EPYC).", "r²SCAN+rVV10 single point on a slab in our DFT code, with a search for lower electronic states, 2 runs (116 to 123 atoms): 126 to 1,517 s each on 16 vCPUs (AMD EPYC).", "optB88-vdW single point on a slab in our DFT code, with a search for lower electronic states, 2 runs (116 to 123 atoms): 157 to 380 s each on 16 vCPUs (AMD EPYC, Intel Xeon).", "RPBE single point on a slab in our DFT code, with a search for lower electronic states, 2 runs (116 to 123 atoms): 32 to 388 s each on 16 vCPUs (AMD EPYC, Intel Xeon).", "rev-vdW-DF2 force constants of an adsorbate by finite differences in our DFT code, 2 runs (123 atoms): 713 to 1,331 s each on 16 vCPUs (AMD EPYC, Intel Xeon)."]}